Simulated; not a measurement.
{"material": "Pnma NiGe(101) on P6/mmm ThNi₂(10-11)", "family": "joints between two conductors", "design": {"substrate": "ThNi2", "film": "NiGe", "fit": 1}, "method": "One abrupt interface between two stoichiometric slabs in vacuum, at 0 K, with the film strained to the substrate. Indices are on the axes of each space group's standard setting. Each crystal was relaxed beforehand in r²SCAN+rVV10 in VASP. The learned potential PET-MAD ranked its faces and endings, and with D3 chose the arrangement, and but for magnetic metals and some other magnets set the film's thinning and inner displacements and each slab's far face, which DFT holds as they are. r²SCAN+rVV10 in our DFT code (PAW, 480 eV, dipole correction) relaxed up to 6 Å on each side of the interface, and the same atoms of each slab alone, for up to three pairs of endings. The values are those of the pair with the highest work of separation less the cost of its two cuts, which is the potential's less what the bare slabs gain in DFT.", "check_against_measurements": {"summary": "The works were compared with published values for 30 pairs. The 6 pairs of solid elements, whose values rest on estimated surface energies, were 0.27 J/m² off (root mean square), but the 24 of a metal on a carbide, nitride or boride, mostly measured as liquid drops and then raised by 28% (the median by which the solid metals' calculated surface energies exceed their liquids' measured surface tensions), were 1.3 J/m² too high on average, and their differences hardly beat predicting none (1.15 against 1.26 J/m²). The work functions of 41 faces, nearly all of elements, were 0.31 eV off, and 0.11 eV too low on average. Works between other compounds, and the distance, are unchecked. About a fifth of the library was added after this comparison: most of its magnets, ordered alloys and semimetals, every crystal of over 24 atoms, and those with Pr, Nd or a noble gas.", "properties": {"work of separation": {"bar": "missed, with an error in a change of 1.18 J/m², against a bar of 0.45 and 1.44 for predicting no change", "least_change_taken_as_resolved": "1.45 J/m²"}, "contact potential": {"bar": "missed, with an error in a change of 0.41 eV, against a bar of 0.30 and 0.82 for predicting no change", "least_change_taken_as_resolved": "0.45 eV"}}}, "warnings": ["Nothing tests how far the two crystals would react in time, or whether this interface could be grown. Other faces, endings or oxygen contents can give very different values."], "substrate": {"formula": "ThNi2", "space_group": "P6/mmm", "lattice_lengths_A": [4.066, 4.066, 3.759], "face": "(10-11)", "cells_in_the_ending": 1, "outer_planes_before_relaxing": "Ni, Th at 0.4 Å, Ni at 0.9 Å, Ni at 2.6 Å", "on_the_relaxed_bare_face": "each element's outermost atom lies at a depth of 0.0 Å for Ni and 0.1 Å for Th", "bare_work_function_eV": 3.39}, "film": {"formula": "NiGe", "space_group": "Pnma", "lattice_lengths_A": [5.315, 3.426, 5.777], "face": "(101)", "cells_in_the_ending": 1, "outer_planes_before_relaxing": "Ni₂Ge, Ge at 0.8 Å, Ge at 1.6 Å, Ni₂Ge at 2.4 Å", "on_the_relaxed_bare_face": "each element's outermost atom lies at a depth of 0.0 Å for Ge and 0.1 Å for Ni", "note": "The lattice lengths are the unstrained crystal's, and the bare levels the strained film's.", "bare_work_function_eV": 4.72}, "fit": "3 cells of NiGe(101) on 4 of ThNi₂(10-11), with [10-1] along [1-210], in 83.8 Å² and 132 atoms; the film is strained by +3.6% and +0.2% in the plane and −0.6% along its normal", "values": {"work_of_separation_J_per_m2": 3.1, "shortest_distance_across_A": 2.37, "contact_potential_eV": 1.33}, "standard_errors": {"work_of_separation_J_per_m2": 0.1, "contact_potential_eV": 0.05, "shortest_distance_across_A": 0.02}, "definitions": {"work_of_separation_J_per_m2": "The energy to part the interface into two relaxed slabs, with the film still strained.", "shortest_distance_across_A": "The shortest distance between an atom of the substrate and one of the film.", "contact_potential_eV": "The film's work function less the substrate's, on the bare faces that join.", "standard_errors": "Rough allowances for tied endings, a field in a slab, charge in r²SCAN's bands or a semimetal's gap on the k-mesh. They aren't statistical, and leave out the method's own error."}, "search": ["the learned potential PET-MAD, with D3's dispersion, relaxed 32 placings of 2 pairs of endings, and has a work of separation of 3.13 J/m² for this one", "ThNi₂ ends, before relaxing and in one cell of its face, in Ni, Th at 0.4 Å, Ni at 0.9 Å, Ni at 2.6 Å", "NiGe ends, before relaxing and in one cell of its face, in Ni₂Ge, Ge at 0.8 Å, Ge at 1.6 Å, Ni₂Ge at 2.4 Å"], "other_endings": ["in the same DFT with NiGe ending in Ge, Ni₂Ge at 0.8 Å, Ni₂Ge at 2.3 Å, which ranks 0.16 J/m² behind: contact potential +1.43 eV and work of separation 2.89 J/m², with a bare work function of 4.82 eV for NiGe and Ge–Ni nearest across (its joined cell's furthest atom, of Ni, moved 0.77 Å; less sure, for a rearranged bare slab)", "another pair of endings ties with the first, in this ranking or in the potential's alone, so its values could have come first"], "bonding": "shortest distance across 2.37 Å (Ge–Ni, the film's atom first); contacts within 1.17 times their covalent radii and 0.7 Å of both atoms' shortest: Ge–Ni 13.1 per nm² at 2.37–2.85 Å, Ni–Ni 15.5 per nm² at 2.39–2.84 Å, Ni–Th 7.2 per nm² at 2.57–3.14 Å, Ge–Th 3.6 per nm² at 2.98–3.73 Å", "structure": {"cell_A": [[-8.132, 0.0, 0.0], [0.0, -10.301, 0.0], [0.0, 0.0, 35.84]], "symbols": "Ni Th Ni Ni Th Ni Ni Th Ni Ni Th Ni Ni Th Ni Ni Th Ni Ni Th Ni Ni Th Ni Ni Th Ni Ni Th Ni Ni Th Ni Ni Th Ni Ni Th Ni Ni Th Ni Ni Th Ni Ni Th Ni Ni Th Ni Ni Th Ni Ni Th Ni Ni Th Ni Ni Ni Ge Ge Ge Ge Ni Ni Ni Ni Ge Ge Ge Ge Ni Ni Ni Ni Ge Ge Ge Ge Ni Ni Ni Ni Ge Ge Ge Ge Ni Ni Ni Ni Ge Ge Ge Ge Ni Ni Ni Ni Ge Ge Ge Ge Ni Ni Ni Ni Ge Ge Ge Ge Ni Ni Ni Ni Ge Ge Ge Ge Ni Ni Ni Ni Ge Ge Ge Ge Ni Ni", "substrate_atoms": 60, "positions_from_the_learned_potential_A": [[-4.05, -2.7, 6.79], [-2.01, -4.65, 6.82], [-2.02, -1.6, 7.2], [-4.04, -4.96, 8.76], [-4.05, -2.02, 9.42], [-2.0, -4.25, 9.76], [-2.03, -2.64, 11.46], [-4.07, -4.81, 11.89], [-4.07, -1.84, 12.32], [-4.19, -0.1, 13.9], [-1.95, -2.35, 14.24], [-4.07, -4.19, 15.02], [-4.56, -3.73, 17.36], [-6.4, -5.43, 16.68], [-2.85, -2.39, 16.64], [-2.02, -7.85, 6.79], [-8.11, -9.8, 6.82], [-8.12, -6.75, 7.2], [-2.0, -10.11, 8.76], [-2.02, -7.17, 9.42], [-8.1, -9.4, 9.76], [-0.0, -7.79, 11.46], [-2.03, -9.96, 11.89], [-2.03, -6.99, 12.32], [-2.1, -5.3, 13.97], [-0.03, -7.55, 14.46], [-2.06, -9.57, 14.69], [-2.08, -8.05, 16.52], [-4.09, -0.05, 16.68], [-0.27, -7.25, 17.87], [-8.11, -2.7, 6.79], [-6.07, -4.65, 6.82], [-6.08, -1.6, 7.2], [-8.1, -4.96, 8.76], [-8.12, -2.02, 9.42], [-6.07, -4.25, 9.76], [-6.1, -2.64, 11.46], [-8.13, -4.81, 11.89], [-8.13, -1.84, 12.32], [-8.08, -0.13, 13.98], [-6.12, -2.32, 14.57], [-0.0, -4.3, 14.87], [-0.42, -2.8, 16.94], [-2.05, -5.13, 16.73], [-6.32, -2.1, 17.41], [-6.08, -7.85, 6.79], [-4.04, -9.8, 6.82], [-4.05, -6.75, 7.2], [-6.07, -10.11, 8.76], [-6.08, -7.17, 9.42], [-4.04, -9.4, 9.76], [-4.07, -7.79, 11.46], [-6.1, -9.96, 11.89], [-6.1, -6.99, 12.32], [-6.01, -5.24, 13.95], [-4.16, -7.48, 14.46], [-6.15, -9.5, 14.98], [-6.25, -8.4, 17.13], [-0.28, -0.05, 16.93], [-4.03, -7.23, 17.56], [-6.53, -7.21, 28.93], [-2.48, -5.5, 28.9], [-4.17, -7.21, 29.05], [-0.78, -7.21, 28.51], [-6.83, -5.49, 27.46], [-3.5, -5.5, 26.84], [-5.18, -7.21, 26.71], [-1.1, -5.49, 26.7], [-2.92, -7.21, 25.23], [-6.97, -5.49, 25.15], [-0.55, -7.21, 25.13], [-5.36, -7.21, 24.42], [-3.18, -5.48, 23.6], [-8.03, -5.45, 22.91], [-1.57, -7.22, 22.98], [-5.65, -5.49, 22.84], [-7.5, -7.22, 21.38], [-3.41, -5.46, 21.32], [-5.1, -7.19, 21.29], [-1.78, -7.37, 20.75], [-7.87, -5.51, 19.58], [-4.36, -5.43, 19.07], [-6.14, -7.05, 19.17], [-2.04, -5.78, 19.19], [-6.53, -0.34, 28.93], [-2.48, -8.93, 28.9], [-4.17, -0.35, 29.05], [-0.78, -0.34, 28.51], [-6.83, -8.93, 27.46], [-3.5, -8.93, 26.84], [-5.18, -0.35, 26.71], [-1.1, -8.93, 26.7], [-2.92, -0.34, 25.23], [-6.97, -8.93, 25.15], [-0.55, -0.34, 25.13], [-5.36, -0.34, 24.42], [-3.2, -8.95, 23.61], [-8.01, -8.99, 22.91], [-1.61, -0.35, 22.78], [-5.64, -8.94, 22.83], [-7.55, -0.37, 21.22], [-3.42, -9.0, 21.32], [-5.16, -0.37, 21.21], [-1.8, -0.29, 20.4], [-7.72, -8.84, 19.56], [-4.54, -8.81, 19.2], [-6.14, -0.26, 19.03], [-2.15, -8.74, 18.91], [-6.53, -3.78, 28.93], [-2.48, -2.06, 28.9], [-4.17, -3.78, 29.05], [-0.78, -3.78, 28.51], [-6.83, -2.06, 27.46], [-3.5, -2.06, 26.84], [-5.18, -3.78, 26.71], [-1.1, -2.06, 26.7], [-2.92, -3.78, 25.23], [-6.97, -2.06, 25.15], [-0.55, -3.78, 25.13], [-5.36, -3.78, 24.42], [-3.21, -2.05, 23.56], [-8.03, -2.04, 22.89], [-1.6, -3.75, 22.82], [-5.66, -2.05, 22.82], [-7.54, -3.73, 21.26], [-3.4, -2.05, 21.23], [-5.12, -3.76, 21.27], [-1.81, -3.78, 20.47], [-7.81, -2.11, 19.36], [-4.45, -2.08, 19.03], [-6.2, -3.89, 19.16], [-2.05, -2.04, 18.86]], "relaxed_positions_A": [[-4.05, -2.7, 6.79], [-2.01, -4.65, 6.82], [-2.02, -1.6, 7.2], [-4.04, -4.96, 8.76], [-4.05, -2.02, 9.42], [-2.0, -4.25, 9.76], [-2.03, -2.64, 11.46], [-4.07, -4.81, 11.89], [-4.07, -1.84, 12.32], [-4.21, -0.14, 13.9], [-1.95, -2.37, 14.29], [-4.04, -4.21, 15.08], [-4.57, -3.72, 17.39], [-6.38, -5.45, 16.73], [-2.86, -2.41, 16.68], [-2.02, -7.85, 6.79], [-8.11, -9.8, 6.82], [-8.12, -6.75, 7.2], [-2.0, -10.11, 8.76], [-2.02, -7.17, 9.42], [-8.1, -9.4, 9.76], [0.0, -7.79, 11.46], [-2.03, -9.96, 11.89], [-2.03, -6.99, 12.32], [-2.06, -5.29, 13.95], [-0.04, -7.57, 14.49], [-2.06, -9.63, 14.68], [-2.08, -8.11, 16.52], [-4.12, -0.07, 16.74], [-0.27, -7.19, 17.82], [-8.11, -2.7, 6.79], [-6.07, -4.65, 6.82], [-6.08, -1.6, 7.2], [-8.1, -4.96, 8.76], [-8.12, -2.02, 9.42], [-6.07, -4.25, 9.76], [-6.1, -2.64, 11.46], [-8.13, -4.81, 11.89], [-8.13, -1.84, 12.32], [-8.08, -0.16, 13.96], [-6.09, -2.35, 14.58], [0.02, -4.3, 14.93], [-0.45, -2.81, 16.96], [-2.04, -5.16, 16.72], [-6.33, -2.08, 17.43], [-6.08, -7.85, 6.79], [-4.04, -9.8, 6.82], [-4.05, -6.75, 7.2], [-6.07, -10.11, 8.76], [-6.08, -7.17, 9.42], [-4.04, -9.4, 9.76], [-4.07, -7.79, 11.46], [-6.1, -9.96, 11.89], [-6.1, -6.99, 12.32], [-6.02, -5.25, 13.94], [-4.12, -7.5, 14.49], [-6.17, -9.5, 15.03], [-6.23, -8.42, 17.19], [-0.24, -0.06, 17.01], [-4.02, -7.19, 17.55], [-6.59, -7.2, 28.95], [-2.54, -5.48, 28.93], [-4.22, -7.2, 29.08], [-0.83, -7.2, 28.54], [-6.88, -5.48, 27.48], [-3.56, -5.48, 26.86], [-5.23, -7.2, 26.73], [-1.15, -5.48, 26.73], [-2.97, -7.2, 25.25], [-7.02, -5.48, 25.17], [-0.61, -7.2, 25.15], [-5.41, -7.2, 24.45], [-3.25, -5.46, 23.65], [-8.08, -5.45, 22.95], [-1.65, -7.21, 22.99], [-5.72, -5.47, 22.86], [-7.45, -7.21, 21.44], [-3.39, -5.45, 21.37], [-5.06, -7.18, 21.33], [-1.71, -7.36, 20.76], [-7.86, -5.51, 19.65], [-4.35, -5.42, 19.11], [-6.13, -7.03, 19.19], [-2.04, -5.76, 19.21], [-6.59, -0.33, 28.95], [-2.54, -8.92, 28.93], [-4.22, -0.33, 29.08], [-0.83, -0.33, 28.54], [-6.88, -8.91, 27.48], [-3.56, -8.91, 26.86], [-5.23, -0.33, 26.73], [-1.15, -8.91, 26.73], [-2.97, -0.33, 25.25], [-7.02, -8.91, 25.17], [-0.61, -0.33, 25.15], [-5.41, -0.33, 24.45], [-3.27, -8.93, 23.66], [-8.06, -8.97, 22.95], [-1.67, -0.34, 22.79], [-5.7, -8.92, 22.85], [-7.53, -0.36, 21.26], [-3.39, -8.97, 21.38], [-5.14, -0.35, 21.25], [-1.79, -0.27, 20.4], [-7.71, -8.79, 19.6], [-4.5, -8.78, 19.24], [-6.11, -0.24, 19.08], [-2.13, -8.73, 18.92], [-6.59, -3.76, 28.95], [-2.54, -2.05, 28.93], [-4.22, -3.76, 29.08], [-0.83, -3.76, 28.54], [-6.88, -2.05, 27.48], [-3.56, -2.05, 26.86], [-5.23, -3.76, 26.73], [-1.15, -2.04, 26.73], [-2.97, -3.76, 25.25], [-7.02, -2.05, 25.17], [-0.61, -3.76, 25.15], [-5.41, -3.76, 24.45], [-3.27, -2.04, 23.6], [-8.1, -2.03, 22.93], [-1.66, -3.75, 22.84], [-5.74, -2.04, 22.84], [-7.51, -3.72, 21.33], [-3.37, -2.02, 21.29], [-5.09, -3.74, 21.3], [-1.78, -3.76, 20.48], [-7.8, -2.13, 19.41], [-4.44, -2.07, 19.1], [-6.19, -3.87, 19.19], [-2.04, -2.04, 18.9]], "largest_force_eV_per_A": 0.018}, "run_times": ["structure search with the learned potential PET-MAD and D3 (132 atoms): 215 s on 16 vCPUs (AMD EPYC).", "r²SCAN+rVV10 relaxation of a slab in our DFT code, 5 runs (60 to 132 atoms): 95 to 343 s each on 16 vCPUs (AMD EPYC, Intel Xeon).", "r²SCAN+rVV10 single point of a slab in our DFT code, 5 runs (60 to 132 atoms): 107 to 605 s each on 16 vCPUs (Intel Xeon)."]}